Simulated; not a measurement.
{"formula": "Sr6CaZr(BO3)6", "space_group": "R-3", "property": "point defect", "of": {"defect": "La on Ca's site"}, "method": {"name": "HSE06 supercell at one k-point, with the atoms held where r²SCAN left them after a search in PBEsol, and corrected for its size", "program": "VASP 6.6.1, with our DFT code for the band gap and the permittivities, and pydefect 0.10.1 for the correction"}, "notes": ["Charges from +1 to −1 were calculated, in a supercell of 128 atoms whose images lie 12.3 Å apart. There, at one mean-value k-point, away from Γ, VASP relaxed nine defect structures with PBEsol, and then, with r²SCAN, the best at each charge that the defect held. A relaxation stops, often at its first step in the second functional, once it is predicted to gain under 4 meV more in the first or 8 meV in the second, and that gain is counted. One that runs out of steps may have up to 50 meV left. The size correction (after Kumagai and Oba) uses a static permittivity of 11.7 to 12.0 by axis.", "Only the nearest neighbours are listed, so longer bonds may be left out.", "The remaining notes are on the crystal's structure and ground state.", "The gap in r²SCAN is typically 20 to 30% too narrow, by our tests."], "caution": "Some of these results are doubtful; see the notes after them.", "structure": {"cell": {"a": 12.298, "c": 9.349}, "sites": [["Sr", "18f", 0.0365, 0.4664, 0.3133], ["Ca", "3a", 0, 0, 0], ["Zr", "3b", 0, 0, 0.5], ["B", "18f", 0.0598, 0.1968, 0.2371], ["O", "18f", 0.006, 0.264, 0.1906], ["O", "18f", 0.0353, 0.8673, 0.1531], ["O", "18f", 0.0449, 0.1601, 0.3819]], "relaxed_in": "r²SCAN", "starting_structure": "a calculated one from the Materials Cloud three-dimensional crystals database, as copied in the data set Massive Atomic Diversity"}, "values": {"host_band_gap_eV": 6.08, "stable_charges": [1, 0], "further_charges_may_be_stable": true, "transition_levels": [{"charges": "+1/0", "above_valence_band_eV": 5.18, "below_conduction_band_eV": 0.9}]}, "ground_state": {"method": "r²SCAN", "program": "our DFT code", "energy_above_hull_meV_per_atom": 0, "magnetic_order": "none"}, "notes_on_the_results": {"notes": ["VASP then ran HSE06 on two of the defect's structures and on the perfect cell, with the atoms held. Those are the states that were stable in r²SCAN or might become so, with any other spin that lay lowest in PBEsol but that neither of the two could hold, and the hybrid hasn't tested any other charge. The valence-band top is the perfect cell's highest level, moved by r²SCAN's step from its k-point to the true top, and the gap of 6.1 eV is HSE06's by our DFT code.", "As the Fermi level rises through the gap, the defect's charge goes from +1 to 0. (+1/0) lies 5.18 eV above the valence-band top and 0.90 eV below the conduction-band bottom. No negative state was found to be stable in the gap (but no starting structure put a second electron into the first one's distortion).", "Counting from the valence-band top, the study from r²SCAN's energies, in the same gap, has (+1/0) at 4.48 eV. That study's energy at a charge of 0 isn't plain r²SCAN's, whose self-interaction tends to spread a carrier. The trapped electron's energy is taken from its orbital, as calculated in the same structure without that carrier.", "At a charge of +1, it has 6 O at 2.41 Å, where Ca had 6 O at 2.37 Å. At a charge of 0, with one unpaired electron and 94% of the atoms' spin on one Zr, it has 6 O at 2.39 to 2.44 Å, where Ca had 6 O at 2.37 Å.", "With self-interaction taken out, the study in r²SCAN traps an electron 1.60 eV from the conduction-band bottom, at a charge of 0. Methods can differ by half an eV or more on such a carrier, even on one structure.", "Where La has a partly filled d or f shell, its levels are less sure, since its structures and spins come from semilocal functionals, and a hybrid too can misplace such a shell. At a charge of −1 the extra electrons spread widely from each of the search's usual starting structures that settled in PBEsol, whose conduction band lies too low. A DX centre isn't ruled out.", "HSE06 often makes so wide a gap too narrow, by a few tenths of an eV or, in the widest, by over 2 eV, so levels may lie further from one edge or both than is given, and one just inside the true gap may be missed."], "on_the_method": {"known_error": "Twenty donors' levels were 0.13 eV from measured ones on average, but the eight deeper than 0.1 eV were 0.3 off and the worst 1.2."}}, "run_times": {"this_property": ["Our DFT code, r²SCAN single point (32 atoms, 3×3×3 k-mesh): 9 s on 4 vCPUs (Intel Xeon 6975P-C).", "Our DFT code, HSE06 single point with band energies (32 atoms, 3×3×3 k-mesh, bands at 1 k-point): 1.8 min on 16 vCPUs (AMD EPYC).", "Our DFT code, r²SCAN single point with band energies (32 atoms, 54 k-points, bands at 4 k-points): 10 s on 16 vCPUs (AMD EPYC).", "Our DFT code, r²SCAN DFPT Γ-point phonons, permittivity and Born charges with their ground state (32 atoms, 3×3×3 k-mesh, further k-points of its own for the field's response): 59 s on 16 vCPUs (AMD EPYC).", "pydefect, finite-size charge corrections, 14 runs: 2 to 5 s each on 4 vCPUs, summing to 36 s.", "Its runs, timed or not, include those on the perfect crystal, and the semilocal search for the defect's structures."]}}